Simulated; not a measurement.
{"formula": "Na4CeIn3S8", "space_group": "R-3m", "property": "orbital make-up of the electronic states", "method": {"name": "r²SCAN, with Löwdin's projections of the states", "program": "our DFT code", "known_error": "In our tests on 61 crystals, our DFT code and VASP agreed within 0.05 eV on a centre and 1 point on a share nine times in ten, but another choice of orbitals often changes a share by 10 to 60% of itself, and typically moves a centre by 0.1 eV, or by 0.3 for an early metal's d and 0.7 for a metal's p."}, "notes": ["Our DFT code projects the states on free atoms' orbitals, made orthogonal by Löwdin's method, and our own script averages over energy, so counts and shares are approximate.", "A shell's centre is the mean energy of the middle 80% of its filled states, over all its element's atoms, and its marks are the means around their 10% and 90% points. Its count includes its share of the bonds, so a formally empty shell has one too.", "Energies are from the Fermi level, and states are counted down to −12 eV, or −17 for Ce 5d, In 5s, In 5p and S 3p. A shell may have gaps between its marks, so its centre is a mean and needn't be a level. Weight in a distant band can pull a mark far out, and the centre too.", "Densities of states are of both spins, and are converged to about 5%, except beside narrow peaks and in dips. Those at the Fermi level are averaged over about 0.1 eV, so beside a steep edge they take in its tail.", "The rest of the states lies in shells that aren't named, such as most elements' outer s, or in no orbital, as between the atoms. Most metals' empty p shells aren't projected on, so their neighbours' counts and shares take in part of that weight.", "The d shell of Ce is wide enough to take in part of the neighbours' states, so its weight in the filled states and at the Fermi level can be too high.", "These states are calculated without spin–orbit coupling, which would split Ce 4f and In 5p.", "The remaining notes are on the crystal's structure and ground state.", "r²SCAN leaves the 4f electron of trivalent Ce at the Fermi level, which can make an insulator a metal. A partly filled 4f shell has several states in r²SCAN, and a calculation can end in one that is up to 0.1 eV per atom above the lowest.", "r²SCAN can give a metal moments that are too large, or that the real one lacks, and can choose the wrong order."], "caution": "The crystal's structure or ground state is in some doubt; see the notes after the results.", "structure": {"cell": {"a": 7.793, "c": 20.055}, "sites": [["Na", "3a", 0, 0, 0], ["Na", "9e", 0.5, 0, 0], ["Ce", "3b", 0, 0, 0.5], ["In", "9d", 0.5, 0, 0.5], ["S", "6c", 0, 0, 0.2382], ["S", "18h", 0.1588, 0.8412, 0.0902]], "relaxed_in": "r²SCAN", "starting_structure": "a calculated one from the Alexandria database"}, "values": {"filled_shells": {"Ce 5d": {"electrons_per_atom": 1.7, "centre_eV": null, "lower_mark_eV": null, "upper_mark_eV": -2.9}, "Ce 4f": {"electrons_per_atom": 1.3, "centre_eV": -0.36, "lower_mark_eV": -2.8, "upper_mark_eV": 0.0}, "In 5s": {"electrons_per_atom": 0.9, "centre_eV": -7.38, "lower_mark_eV": -13.8, "upper_mark_eV": -6.0}, "In 5p": {"electrons_per_atom": 1.5, "centre_eV": null, "lower_mark_eV": null, "upper_mark_eV": -3.6}, "S 3p": {"electrons_per_atom": 4.8, "centre_eV": -3.52, "lower_mark_eV": -5.8, "upper_mark_eV": -2.4}}, "states_at_the_fermi_level_per_eV_per_atom": null, "mean_states_per_eV_per_atom_in_ranges_from_the_fermi_level": {"−1.5 to 0 eV": 0.042, "−0.3 to 0 eV": 0.21, "0 to 0.3 eV": 0.047, "0 to 1.5 eV": 0.36}, "shares_at_the_fermi_level_percent": {"Ce 4f": 96, "In 5s": 2, "S 3p": 1, "the rest": 1}, "states_at_the_fermi_level_per_eV_per_atom_of_its_element": null}, "ground_state": {"method": "r²SCAN", "program": "our DFT code", "energy_above_hull_meV_per_atom": 34, "magnetic_order": "ferromagnetic", "kind_of_order_is_decided_in_this_method": false}, "notes_on_the_results": {"notes": ["Part of Ce 5d lies far down, among the s bands, which pull its lower mark down to −13.4 eV, and can pull its centre too, which comes out at −5.40 eV, so neither is given as a value.", "Part of In 5p lies far down, among the s bands, which pull its lower mark down to −13.8 eV, and can pull its centre too, which comes out at −7.31 eV, so neither is given as a value.", "No value is given for the states at the Fermi level, since the states vary too steeply with energy there for an average to describe them.", "Within 1.5 eV of the Fermi level the density of states, per eV and atom and averaged over about 0.1 eV, is highest (1.29) at +1.20 eV. It stays above half of that from +1.07 to +1.33 eV. Unaveraged, it is under 0.002, as in a gap or a very light band, from about −2.06 to −0.06 eV.", "The remaining notes are on the crystal's structure and ground state.", "The magnetic order is undecided, since the lowest states are too close to rank with confidence. The spins lie 7.8 Å or more apart and hardly couple, so they would be paramagnetic at all but the lowest temperatures.", "The ground state's Fermi level lies above a gap of about 2.0 eV, with 1 electron between them for every 16 atoms."]}, "run_times": {"this_property": ["Our DFT code, r²SCAN single point with density of states (16 atoms, 6×6×6 k-mesh, 11×11×11 k-mesh for the density of states, spin-polarised): 3.1 min on 16 vCPUs (Intel Xeon)."]}}